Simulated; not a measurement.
{"formula": "SrAl2Sb2O7", "space_group": "R32", "property": "Bader charges", "method": {"name": "r²SCAN, with Bader's analysis of the density", "program": "our DFT code", "known_error": "In our tests on over 100 crystals, our DFT code's and VASP's mean charges of an element differed by 0.01 e in the median, and by about 0.3 e at most, in perchlorates, where our DFT code's match a calculation with all the electrons."}, "notes": ["Sites are numbered by element in the order of the structure's list, and are given only where an element's atoms differ by 0.05 e or more.", "A Bader charge is not an oxidation state: in a salt it's usually smaller, and in an alloy it also counts how the atoms share the space.", "Our own script averages the atoms' charges, and gives any maximum of the density on a bond between two like atoms of a non-metal or metalloid to those atoms.", "The values leave out spin–orbit coupling.", "The remaining notes are on the crystal's structure and ground state.", "The gap in r²SCAN is typically 20 to 30% too narrow, by our tests."], "structure": {"cell": {"a": 5.36, "c": 23.355}, "sites": [["Sr", "3a", 0, 0, 0], ["Al", "6c", 0, 0, 0.4263], ["Sb", "6c", 0, 0, 0.2214], ["O", "3b", 0, 0, 0.5], ["O", "18f", -0.0002, 0.613, 0.0672]], "relaxed_in": "r²SCAN", "starting_structure": "a calculated one, made by putting other elements into a structure from the Materials Project or the Crystallography Open Database and relaxing it with the learned potential PET-OMat"}, "values": {"mean_charges_e": {"Sr": 1.71, "Al": 2.56, "Sb": 1.87, "O": -1.51}, "charges_of_unlike_sites_e": {"O1": -1.69, "O2": -1.48}, "mean_basin_volumes_Å3": {"Sr": 18.5, "Al": 3.5, "Sb": 22.5, "O": 17.6}}, "ground_state": {"method": "r²SCAN", "program": "our DFT code", "energy_above_hull_meV_per_atom": 25, "magnetic_order": "none"}, "run_times": {"this_property": ["Our DFT code, r²SCAN single point with Bader charges (12 atoms, 196 k-points): 12 s on 4 vCPUs (AMD EPYC)."]}}